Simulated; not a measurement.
{"formula": "Ag4HgGe2S7", "space_group": "Cc", "property": "point defect", "of": {"defect": "La on Hg's site"}, "method": {"name": "DD-RSH-CAM supercell at one k-point, with the atoms held where r²SCAN left them after a search in PBEsol, and corrected for its size", "program": "VASP 6.6.1, with our DFT code for the band gap and the permittivities, and pydefect 0.10.1 for the correction", "known_error": "Seventeen donors' levels were 0.19 eV from measured ones on average, but the six deeper than 0.1 eV were 0.4 off and the worst 1.7."}, "notes": ["Charges from +1 to −1 were calculated, in a supercell of 84 atoms whose images lie 10.6 Å apart. There, at one mean-value k-point, away from Γ, VASP relaxed ten defect structures with PBEsol, and then, with r²SCAN, the best at each charge that the defect held. A relaxation stops, often at its first step in the second functional, once it is predicted to gain under 4 meV more in the first or 8 meV in the second, and that gain is counted. One that runs out of steps may have up to 50 meV left. The size correction (after Kumagai and Oba) uses a static permittivity of 11.6 to 14.5 by axis.", "VASP then ran DD-RSH-CAM on three of the defect's structures and on the perfect cell, with the atoms held. Those are the states that were stable in r²SCAN or might become so, and the hybrid hasn't tested any other charge. The valence-band top is the perfect cell's highest level, moved by r²SCAN's step from its k-point to the true top, and the gap of 2.0 eV is DD-RSH-CAM's by our DFT code. These values leave out spin–orbit coupling, which hardly changes the ground state's gap. DD-RSH-CAM's share of exact exchange falls from 100% at short range to 14% at long range, which is the inverse of the crystal's electronic permittivity, and is half way between at 0.4 Å.", "Where La has a partly filled d or f shell, its levels are less sure, since its structures and spins are r²SCAN's, and a hybrid too can misplace such a shell.", "This La has its usual valence at a charge of +1, so at −1 the last electrons may be trapped on the host's atoms beside it. Only the nearest neighbours are listed, so longer bonds may be left out.", "The remaining notes are on the crystal's structure and ground state.", "r²SCAN puts Cu's and Ag's filled d levels too high, so such a compound's gap is typically 0.6 to 1.1 eV too narrow, and can close."], "values": {"host_band_gap_eV": 2.03, "stable_charges": [1, -1], "transition_levels": [{"charges": "+1/-1", "above_valence_band_eV": 1.92, "below_conduction_band_eV": 0.12}]}, "structure": {"cell": {"a": 17.621, "b": 6.818, "c": 10.585, "beta": 92.79}, "sites": [["Ag", "4a", 0, 0.1067, 0], ["Ag", "4a", 0.0644, 0.2815, 0.3645], ["Ag", "4a", 0.2144, 0.3136, 0.0716], ["Ag", "4a", 0.2775, 0.1711, 0.4555], ["Hg", "4a", 0.4293, 0.1648, 0.186], ["Ge", "4a", 0.1385, 0.179, 0.7119], ["Ge", "4a", 0.3487, 0.3291, 0.7844], ["S", "4a", 0.0495, 0.3299, 0.8215], ["S", "4a", 0.1074, 0.1254, 0.1683], ["S", "4a", 0.1638, 0.3384, 0.5404], ["S", "4a", 0.2439, 0.1703, 0.8556], ["S", "4a", 0.3147, 0.3594, 0.2522], ["S", "4a", 0.3902, 0.1855, 0.6122], ["S", "4a", 0.4342, 0.2882, 0.9418]], "relaxed_in": "r²SCAN", "starting_structure": "a calculated one from the Materials Project"}, "ground_state": {"method": "r²SCAN", "program": "our DFT code", "energy_above_hull_meV_per_atom": 3, "magnetic_order": "none"}, "notes_on_the_results": {"notes": ["As the Fermi level rises through the gap, the defect's charge goes from +1 to −1. (+1/−1) lies 1.92 eV above the valence-band top and 0.12 eV below the conduction-band bottom. It takes more than one electron at once (negative U), and there the charge 0 lies 0.10 eV higher by a hydrogen-like estimate.", "Counting from the valence-band top, the study from r²SCAN's energies, in HSE06's gap of 1.6 eV, has (+1/−1) at 1.45 eV. That puts (+1/−1) 0.18 eV below HSE06's conduction-band bottom.", "At a charge of +1, it has 4 S at 2.76 to 2.85 Å, where Hg had 4 S at 2.50 to 2.72 Å. At a charge of −1, it has 6 S at 2.80 to 3.27 Å, where Hg had 4 S at 2.50 to 2.72 Å, and lies 0.8 Å off the site, and one S atom has moved 1.2 Å towards the defect's site."]}, "run_times": {"this_property": ["Our DFT code, r²SCAN DFPT permittivity and Born charges with their ground state (28 atoms, 45 k-points, 144-point k-mesh for the density and further k-points of its own for the field's response): 8.1 min on 16 vCPUs (AMD EPYC).", "Our DFT code, RPA@r²SCAN dielectric matrix at one q-point with its ground state (28 atoms, 3 k-points, 2,649 empty bands, 100 eV screening cutoff): 4.4 min on 16 vCPUs (AMD EPYC).", "Our DFT code, DD-RSH-CAM single point (28 atoms, 30 k-points): 9.1 min on 32 vCPUs (AMD EPYC).", "Our DFT code, DD-RSH-CAM's screened stand-in single point with band energies (28 atoms, 30 k-points, bands at 3 k-points): 9.4 min on 32 vCPUs (AMD EPYC).", "Our DFT code, HSE06 single point with band energies (28 atoms, 30 k-points, bands at 3 k-points): 9.1 min on 32 vCPUs (AMD EPYC).", "Our DFT code, r²SCAN single point with band energies (28 atoms, 30 k-points, bands at 4 k-points): 18 s on 16 vCPUs (AMD EPYC).", "Our DFT code, r²SCAN DFPT Γ-point phonons, permittivity and Born charges with their ground state (28 atoms, 45 k-points, 144-point k-mesh for the density and further k-points of its own for the field's response): 14 min on 16 vCPUs (AMD EPYC).", "Our DFT code, r²SCAN DFPT Γ-point phonons with their ground state (28 atoms, 162 k-points): 23 min on 16 vCPUs (AMD EPYC).", "pydefect, finite-size charge corrections, 14 runs: 2 to 5 s each on 4 vCPUs, summing to 43 s.", "Its runs, timed or not, include those on the perfect crystal, and the semilocal search for the defect's structures."]}}